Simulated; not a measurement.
{"formula": "Sr2MgWN4", "space_group": "Pmmn", "property": "refractive index and optical absorption", "method": {"name": "r²SCAN by independent particles, moved to HSE06's gap, without excitons, local fields, phonons or spin–orbit coupling", "program": "dft", "known_error": "In our tests on 54 crystals with direct gaps over 1.2 eV, it missed the refractive index measured below the gap by 3% on average, while Abbe numbers were about a quarter too high, and absorption near the edge was often only half the measured."}, "notes": ["If p, d or f levels of W form a band edge, spin–orbit coupling mixes them, which can brighten a weak or forbidden transition, though not one that parity forbids, and can shrink the spread between polarisations.", "The onsets share the error of HSE06's gap. In our tests on 150 semiconductors to which it gave 1 to 4 eV, HSE06 missed the measured gap by 0.3 eV on average, and was up to about 1 eV too narrow in ionic ones.", "The remaining notes are on the crystal's structure and ground state.", "The gap in r²SCAN is typically 20 to 30% too narrow, by our tests."], "structure": {"origin_choice": 2, "cell": {"a": 5.935, "b": 7.112, "c": 6.16}, "sites": [["Sr", "4e", 0.25, 0.0019, 0.238], ["Mg", "2a", 0.25, 0.25, 0.7872], ["W", "2b", 0.25, 0.75, 0.7982], ["N", "4e", 0.25, 0.5219, 0.6443], ["N", "4f", 0.5047, 0.25, 0.0143]], "relaxed_in": "r²SCAN", "starting_structure": "a calculated one from the Alexandria database"}, "values": {"refractive_index_at_long_wavelengths": 2.26, "electronic_permittivity": 5.12, "refractive_index_at_589_nm": 2.36, "refractive_index_at_589_nm_by_polarisation": {"along a": 2.34, "along b": 2.4, "along c": 2.35}, "birefringence_at_long_wavelengths": 0.046, "birefringence_at_589_nm": 0.058, "abbe_number": null, "onset_of_direct_absorption_at_1_per_μm_eV": 2.89, "onset_above_band_gap_eV": 0.2, "onset_of_direct_absorption_at_10_per_μm_eV": 4.29, "direct_absorption_at_589_nm_per_μm": 0, "efficiency_of_an_ideal_solar_cell_0.5_μm_thick_by_direct_absorption_percent": 4.9}, "ground_state": {"method": "r²SCAN", "program": "dft", "energy_above_hull_meV_per_atom": 40, "magnetic_order": "none"}, "notes_on_the_results": {"notes": ["Every transition is moved up by 0.58 eV, which makes the least direct gap 2.69 eV, as in HSE06. That is also its band gap.", "The transition across r²SCAN's least direct gap, at Γ, is forbidden or nearly so: its Kane energy 2|p|²/m is under 0.01 eV. The first transition at that point whose mean Kane energy is 1 eV or more lies 1.83 eV higher.", "Some polarisation reaches 1 per μm at 2.84 eV, and at 3.39 eV all of them do, a spread of 0.56 eV. By axis, it is first reached at 3.22 eV along a, 2.84 eV along b and 3.39 eV along c.", "Up to 10 eV, the mean ε₂, smoothed, has peaks of 6.8 at 5.5 eV, 6.2 at 6.8 eV and 5.9 at 8.5 eV.", "The mean index rises by 0.0875 from 656 to 486 nm, for an Abbe number of 15.6, which doesn't count, since the crystal absorbs at or near those wavelengths.", "Sunlight (AM1.5G) offers 4.1 mA/cm² above the band gap of 2.69 eV, of which a film 500 nm thick on a mirror, with no reflection at its front, absorbs 2.3. With only the radiative loss of a perfect absorber with that gap, a film's efficiency would be 4.9%.", "The remaining notes are on the crystal's structure and ground state.", "The crystal's relaxation began in space group Pmn2_1 with 16 atoms in the primitive cell, and ended within 0.03 Å of the higher symmetry of space group Pmmn."]}, "run_times": {"this_property": ["HSE06 single point with band energies (16 atoms, 32 k-points, bands at 1 k-point): 25 s on 16 vCPUs (AMD EPYC).", "r²SCAN single point with independent-particle optics, 2 runs (16 atoms, 72 k-points): 36 s (1 k-point for the optics, 55 empty bands) and 6.2 min (84 empty bands) on 4 vCPUs (AMD EPYC).", "Together these used 34 vCPU-minutes."]}}